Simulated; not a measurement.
{"step": "Co(CH3CH(CH2)NC(CH3)NCH(CH3)CH3)* → Co* + CH3CH(CH2)NC(CH3)NCH(CH3)CH3*", "covered_by": "Si*, 24 in the cell, or 15.4 a nm²", "face": "CoSi(100)", "about": "Part of a network of reactions for the thermal atomic layer deposition of CoSi on itself. The slab was cut from the crystal at rev-vdW-DF2's lattice (a = 4.419 Å), and is 7.5 Å thick, with its lowest 50% of atoms held and Co and Si outermost. In rev-vdW-DF2 it had the lowest surface energy, by only 1 to 3%, of 29 endings of 6 low-index faces that aren't polar, each in its smallest cell, at chemical potentials midway between those of the film's equilibria with its two neighbouring solids. In rev-vdW-DF2's tests of this slab with Cl, CO and an adatom, a finer k-mesh than the energies' moved an energy of adsorption by up to 0.008 eV (0.5%), a wider cell (where the site was the same) by 0.005 eV (0.3%), and more held layers by 0.01 eV (0.7%), where the percentages are of those energies' mean size. The clean slab has no moment in rev-vdW-DF2, but r²SCAN+rVV10 has a magnetic state that is 20 meV an atom lower, which isn't used.", "method": "Plane-wave PAW DFT in our DFT code. rev-vdW-DF2 made the structures and vibrations, from starts that learned potentials proposed, and r²SCAN+rVV10, optB88-vdW and RPBE are single points on those structures. optB88-vdW is close kin to rev-vdW-DF2, so their agreement shows little. RPBE has no dispersion, so it binds large fragments too weakly, to the slab and to each other. A star marks what is adsorbed. Energies are electronic, with no zero-point energy unless they say so. PET-MAD ran with D3 dispersion. The slab is Co64Si64, with its lowest 64 atoms held, in a cell of 1.56 nm² by 27.5 Å, with a dipole correction. Its k-mesh is 2×2 shifted for structures and 2×2 shifted for energies, which are extrapolated from a Gaussian smearing of 0.2 eV. Each energy had a search for lower electronic states. rev-vdW-DF2's also tested for a magnet, and the other methods have spin only where it found one. In a bond or a structure the slab's atoms are marked (s) and the layer's (l), and z is from the slab's highest atom under the layer alone. Atoms count as bonded within 1.22 times the sum of their covalent radii plus 0.1 Å, and hollows of different stacking aren't told apart. Wavenumbers are with the slab held still, so by the reduced mass the stretch of a bond to one of its atoms is too low, by up to about half where that atom is much the lighter. The layer is held still too, so the stretch of a heavy atom's bond to one of its light atoms can be several times too low. The layer serves as the surface. Its atoms stay near their places in the lowest arrangement found in which all touch the slab, and none of the slab's moves by over about 1.8 Å. Each energy is taken against that layer alone. Whatever the equation names is added to the whole layer. Whether such a layer would form, or last at a process's temperature, isn't tested here. Each reactant and product is at its lowest found, in a cell of its own with the whole layer.", "the_layer_alone_in_rev-vdW-DF2": {"copies_by_their_bonds": {"Si to 1 Co and 1 Si": 12, "Si to 1 Co and 2 Si": 6, "Si to 1 Co": 4, "Si to 2 Co and 2 Si": 2}, "contacts_of_bonding_length_between_copies": {"Si–Si": 36}}, "search": "The learned potential PET-MAD began 32 scans, and refined the lowest. Another search began from a low pose of Co(CH3CH(CH2)NC(CH3)NCH(CH3)CH3)* that DFT had relaxed. DFT tried only the lowest few paths, and a lower one may exist. Moves between sites are taken to be faster than the step.", "known_errors": ["Against 15 barriers of small molecules on Ru, Rh, Ir and NiAl, derived from measurements (three are those of functionals that match molecular beams, one of them RPBE), the mean absolute error was 0.41 eV (46% of the mean size) in rev-vdW-DF2, 0.50 (55%) in r²SCAN+rVV10, 0.35 (39%) in optB88-vdW and 0.16 (18%) in RPBE. On average rev-vdW-DF2 put the 7 from the gas 0.56 eV (77%) too low, the 5 splittings on the surface 0.29 eV (31%) too low and the 3 recombinations 0.28 eV (22%) too high. In rev-vdW-DF2, 29 differences between them of over 0.2 eV (0.87 on average) were 58% off, and 86% had the right sign. So rev-vdW-DF2 missed our pass mark (0.2 eV and 25%, with differences under 50% off and 85% right in sign). RPBE met it. Trends between faces are barely tested. No measured case had a halogen, a precursor or a large ligand, or was on Mo or a silicide.", "In all 26 whole reactions that were checked against tabulated enthalpies (of metal halides, carbonyls and RuO₄), all four methods put the way from the gaseous precursor to the film too far uphill, by a mean 1.6 to 1.9 eV a molecule (47% to 57% of the mean size). Their spread doesn't show this error, and how it's shared among the steps is unknown.", "That check is of clean faces. Among spectators only two values were checked, water's binding among O on Ru and CO's barrier to burning among O on Rh (with 0.44 of a layer, against the measured 0.5), and the mean absolute error was 0.18 eV (20% of the mean size) in rev-vdW-DF2, 0.33 (37%) in r²SCAN+rVV10, 0.18 (21%) in optB88-vdW and 0.27 (30%) in RPBE. These are too few for a pass.", "A lower arrangement may exist. A fragment that is no step's reactant has seldom had such a start.", "It found one for 1 of the 2 that had none.", "In 14 random cases with no spin in the narrower cells, VASP's r²SCAN+rVV10 gave the saddles' heights over their two ends within 0.008 eV of this program's on average (1.0% of their mean size), and 0.04 eV at worst."], "outcome": "The top is a saddle that was converged on DFT's forces, with a negative curvature along its mode. DFT relaxations from its two sides gave the structures before and after it. Those could stop at 0.05 eV/Å, so either may be a shelf and no true minimum.", "top_above_the_reactants_eV": {"covered": {"rev-vdW-DF2": 1.03, "r²SCAN+rVV10": 1.16, "optB88-vdW": 1.16, "RPBE": 1.18, "range": "0.15 eV, 13% of their mean size (0.13 eV without RPBE)"}}, "top_above_the_products_eV": {"covered": {"rev-vdW-DF2": 1.56, "r²SCAN+rVV10": 1.55, "optB88-vdW": 1.86, "RPBE": 1.81, "range": "0.31 eV, 18% of their mean size (0.31 eV without RPBE)"}}, "reaction_energy_eV": {"covered": {"rev-vdW-DF2": -0.53, "r²SCAN+rVV10": -0.39, "optB88-vdW": -0.7, "RPBE": -0.63, "range": "0.31 eV, 55% of their mean size (0.31 eV without RPBE)", "signs": "agree"}, "clean": {"rev-vdW-DF2": 0.37, "r²SCAN+rVV10": 0.57, "optB88-vdW": 0.32, "RPBE": 0.28}}, "rates": {"about": "By transition-state theory, at kT/h over the highest in free energy of the top and the two sides, with no tunnelling, diffusion or count of equivalent paths. Where two fragments meet, a constant is per site, and is to be multiplied by both coverages. The adsorbate's atoms vibrate harmonically on a rigid slab, with imaginary modes and those under 50 cm⁻¹ raised to that, which understates the entropy of what is loosely bound. They leave out the layer's own vibrations and the entropy of its arrangements.", "°C": [200, 300, 400], "forward": {"rev-vdW-DF2_zero_point_change_to_the_top_eV": -0.02, "rev-vdW-DF2_prefactor_over_the_top_at_300_°C_per_s": "3.7e+12", "log10_rate_constant_per_s": {"rev-vdW-DF2": [1.8, 3.7, 5.0], "r²SCAN+rVV10": [0.4, 2.6, 4.1], "optB88-vdW": [0.4, 2.6, 4.1], "RPBE": [0.2, 2.4, 3.9], "range": [1.6, 1.3, 1.1], "range_without_RPBE": [1.4, 1.1, 0.9]}}, "backward": {"rev-vdW-DF2_zero_point_change_to_the_top_eV": -0.03, "rev-vdW-DF2_prefactor_over_the_top_at_300_°C_per_s": "8.0e+12", "log10_rate_constant_per_s": {"rev-vdW-DF2": [-3.4, -0.5, 1.5], "r²SCAN+rVV10": [-3.3, -0.5, 1.5], "optB88-vdW": [-6.7, -3.2, -0.8], "RPBE": [-6.1, -2.8, -0.4], "range": [3.4, 2.7, 2.3], "range_without_RPBE": [3.4, 2.7, 2.3]}}}, "in_rev-vdW-DF2": {"apart": {"Co(CH3CH(CH2)NC(CH3)NCH(CH3)CH3)*": "Co to 6 Si; C to 1 Si; N to 1 Si", "Co*": "Co to 3 Co and 7 Si", "CH3CH(CH2)NC(CH3)NCH(CH3)CH3*": "C to 1 Si; N to 1 Si (×2)"}, "along_the_path": {"before": {"eV_against_the_top_on_the_structures_mesh": -0.95, "parting_Co1–N11_Å": 2.04, "bonded": "Co to 6 Si; C to 1 Si; N to 1 Si"}, "top": {"eV_against_the_top_on_the_structures_mesh": 0.0, "parting_Co1–N11_Å": 2.43, "bonded": "Co to 1 Co and 6 Si; C to 1 Si; N to 1 Si (×2)"}, "after": {"eV_against_the_top_on_the_structures_mesh": -0.45, "parting_Co1–N11_Å": 3.04, "bonded": "Co to 1 Co and 6 Si; C to 1 Si; N to 1 Si (×2)"}}, "at_the_top": {"bonds_to_the_slab_Å": {"Co1–Si(l)": [2.23, 2.29, 2.31, 2.43, 2.52], "Co1–Si(s)": [2.24], "Co1–Co(s)": [2.68], "C2–Si(l)": [1.92], "N11–Si(l)": [2.35], "N17–Si(l)": [1.82]}, "own_bonds_Å": {"C2–C5": 1.52, "C5–C7": 1.53, "C5–N11": 1.48, "N11–C12": 1.34, "C12–C13": 1.51, "C12–N17": 1.35, "N17–C18": 1.49, "C18–C20": 1.53, "C18–C24": 1.53}, "bader_charge_e": -1.8, "bader_charges_e": {"Co1": -0.44, "C2": -0.62, "C5": 0.34, "C7": 0.01, "N11": -1.13, "C12": 1.0, "C13": 0.02, "N17": -1.41, "C18": 0.32, "C20": 0.02, "C24": 0.02}, "work_function_eV": {"the_layer_alone": 4.55, "with_it": 3.48}, "wavenumbers_cm-1": "22i 46 64 98 102 118 124 157 171 187 189 201 203 218 238 246 261 301 331 379 411 430 463 479 525 562 574 675 717 796 818 876 904 919 929 971 986 1005 1021 1052 1114 1119 1126 1162 1167 1192 1296 1299 1319 1329 1346 1350 1353 1372 1384 1399 1419 1425 1427 1427 1432 1449 1450 1461 1482 2854 2909 2928 2940 2948 2957 2960 2966 2996 3003 3006 3008 3013 3015 3023 3132", "structure_Å": "Co1 0.00 0.00 1.99; C2 0.33 2.42 4.06; H3 0.44 3.45 4.42; H4 1.20 1.85 4.44; C5 -0.96 1.82 4.63; H6 -0.73 1.62 5.69; C7 -2.14 2.79 4.58; H8 -1.91 3.72 5.11; H9 -3.04 2.34 5.03; H10 -2.38 3.05 3.54; N11 -1.31 0.55 3.96; C12 -1.79 -0.43 4.74; C13 -1.82 -0.29 6.24; H14 -2.31 -1.13 6.72; H15 -0.79 -0.21 6.64; H16 -2.36 0.62 6.53; N17 -2.29 -1.55 4.18; C18 -2.69 -2.79 4.90; H19 -2.86 -3.50 4.07; C20 -4.04 -2.68 5.62; H21 -4.80 -2.26 4.94; H22 -4.01 -2.06 6.52; H23 -4.37 -3.69 5.91; C24 -1.57 -3.42 5.73; H25 -1.84 -4.46 5.95; H26 -0.63 -3.43 5.16; H27 -1.39 -2.91 6.69; Si(s) 0.28 -0.39 -0.20; Co(s) -0.84 1.89 0.28; Si(l) 2.10 0.60 1.29; Si(l) -0.83 -2.21 1.14; Si(l) 0.59 2.35 2.16; Si(l) -2.21 0.66 1.80; Si(l) 1.28 -1.77 2.44; Si(l) -2.65 -1.57 2.39"}}, "notes": ["Co(CH3CH(CH2)NC(CH3)NCH(CH3)CH3)* is bound differently on the clean face (Co to 3 Co and 2 Si; C to 1 Si; N to 1 Co), so the two faces' values are of unlike states.", "Some of the clean face's values are from a cell of another width."], "doubts": ["Some of these results are doubtful; see the notes after them."], "notes_on_the_results": {"doubts": ["Co(CH3CH(CH2)NC(CH3)NCH(CH3)CH3)* moves distant atoms of the slab or the layer by up to 1.03 Å, so its energy may include a change of the face itself.", "Co(CH3CH(CH2)NC(CH3)NCH(CH3)CH3)* on the clean face has a moment, but r²SCAN+rVV10 would make the whole slab a magnet. So that method ran without spin, and its energy includes rev-vdW-DF2's change with spin, of -0.00 eV.", "Co* moves distant atoms of the slab or the layer by up to 0.65 Å, so its energy may include a change of the face itself.", "Co* on the clean face has a moment, but r²SCAN+rVV10 would make the whole slab a magnet. So that method ran without spin, and its energy includes rev-vdW-DF2's change with spin, of -0.08 eV.", "CH3CH(CH2)NC(CH3)NCH(CH3)CH3* moves distant atoms of the slab or the layer by up to 1.09 Å, so its energy may include a change of the face itself.", "In rev-vdW-DF2 1 of 3 starts of CH3CH(CH2)NC(CH3)NCH(CH3)CH3* didn't stay as they were. The lowest of those left the surface or changed its bonds, 0.07 eV below the given state, which may be short-lived.", "The top moves distant atoms of the slab or the layer by up to 0.44 Å, so its energy may include a change of the face itself.", "The layer itself may not last. In rev-vdW-DF2 a structure of it in which a copy rose out of contact with the slab lay 0.13 eV lower, and was set aside.", "The clean face's top has a moment, but r²SCAN+rVV10 would make the whole slab a magnet. So that method ran without spin, and its energy includes rev-vdW-DF2's change with spin, of -0.08 eV."]}, "run_times": ["a search for a fragment's layers with the learned potential PET-MAD (160 atoms): 7,965 s on 16 vCPUs (AMD EPYC).", "anneals by molecular dynamics, and relaxations with a learned potential, and not DFT (152 atoms): 107 s on one shared H100.", "relaxations with a learned potential, and not DFT (152 atoms): 2 s on one shared H100.", "rev-vdW-DF2 relaxation of a slab in our DFT code, 5 runs (152 atoms): 182 to 458 s each on 16 vCPUs (AMD EPYC, Intel Xeon).", "rev-vdW-DF2 single point on a slab in our DFT code, with a search for lower electronic states, 4 runs (152 to 179 atoms): 63 to 1,423 s each on 16 vCPUs (AMD EPYC, Intel Xeon).", "a search for a fragment's poses with the learned potential PET-MAD (179 atoms): 4,060 s on 16 vCPUs (Intel Xeon).", "a search for a step's saddles with the learned potential PET-MAD, 2 runs (179 atoms): 2,825 to 5,957 s each on 16 vCPUs (AMD EPYC, Intel Xeon).", "rev-vdW-DF2 search for a saddle and its ends in our DFT code, with the learned potential PET-MAD choosing the steps, 3 runs (179 atoms): 2,768 to 4,078 s each on 16 vCPUs (AMD EPYC, Intel Xeon).", "r²SCAN+rVV10 single point on a slab in our DFT code, with a search for lower electronic states, 2 runs (152 to 179 atoms): 538 to 882 s each on 16 vCPUs (Intel Xeon).", "optB88-vdW single point on a slab in our DFT code, with a search for lower electronic states, 2 runs (152 to 179 atoms): 55 to 156 s each on 16 vCPUs (AMD EPYC, Intel Xeon).", "RPBE single point on a slab in our DFT code, with a search for lower electronic states, 2 runs (152 to 179 atoms): 45 to 122 s each on 16 vCPUs (AMD EPYC, Intel Xeon).", "rev-vdW-DF2 relaxation of a held top in our DFT code, with the learned potential PET-MAD choosing the steps (179 atoms): 479 s on 16 vCPUs (Intel Xeon).", "rev-vdW-DF2 force constants of an adsorbate by finite differences in our DFT code, 5 runs (179 atoms): 1,479 to 2,272 s each on 16 vCPUs (Intel Xeon)."]}